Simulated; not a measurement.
{"formula": "NaSr4B3N6", "space_group": "Im-3m", "property": "large polarons", "method": {"name": "r²SCAN, by Fröhlich's model and Feynman's solution of it, from the band masses, the Born charges and the vibrations at Γ", "program": "dft", "known_error": "In our tests on six simple semiconductors and halides, the electrons' coupling lay within 20% of the value that follows from measurements in five (listed by Devreese, arXiv:cond-mat/0004497) and was half of it in CuCl (whose measured phonon we took from memory), and holes, edges of d or f bands and compounds of Pb, Bi or Po weren't tested."}, "notes": ["Masses are in electron masses, at the polar phonons' energy from each band edge, and α is the Fröhlich coupling. The model leaves out short-range forces, which can trap a carrier whatever its α.", "The remaining notes are on the crystal's structure and ground state.", "The gap in r²SCAN is typically 20 to 30% too narrow, by our tests."], "values": {"electron_frohlich_coupling": 1.91, "electron_polaron_binding_meV": 95, "electron_polaron_mass_m_e": 0.56, "hole_frohlich_coupling": 2.82, "hole_polaron_binding_meV": 142, "hole_polaron_mass_m_e": 1.6, "mean_longitudinal_polar_phonon_meV": 48}, "structure": {"cell": {"a": 7.536}, "sites": [["Na", "2a", 0, 0, 0], ["Sr", "8c", 0.25, 0.25, 0.25], ["B", "6b", 0, 0.5, 0.5], ["N", "12e", 0.3222, 0, 0]], "relaxed_in": "r²SCAN", "starting_structure": "a measured one from the Crystallography Open Database"}, "ground_state": {"method": "r²SCAN", "program": "dft", "energy_above_hull_meV_per_atom": 0, "magnetic_order": "none"}, "notes_on_the_results": {"notes": ["ε∞ is 3.81 and ε₀ is 12.1, and 1/ε∞ − 1/ε₀, as a mean over directions, is 0.179. The longitudinal polar modes that screen most lie at about 45 meV.", "Electrons, at Γ: the conductivity mass is 0.39, and α uses ⟨√m⟩² = 0.39. Summed over the polar modes, α is 1.91, and with a mean phonon of 48 meV the length √(ħ/2mω) is 14.2 Å. The polaron is bound by 95.0 meV, and its mass is 0.56.", "Holes, at H: the conductivity mass is 0.88, and α uses ⟨√m⟩² = 0.84, over 3 bands. Summed over the polar modes, α is 2.82, and with a mean phonon of 48 meV the length √(ħ/2mω) is 9.7 Å. The polaron is bound by 142 meV, and its mass is 1.6. The bands' mixing, which is left out, would make the polaron heavier."]}, "run_times": {"this_property": ["r²SCAN DFPT Γ-point phonons, permittivity and Born charges with their ground state (14 atoms, 4×4×4 k-mesh, further k-points of its own for the field's response): 17 s on 16 vCPUs (AMD EPYC).", "r²SCAN single point with band energies, 2 runs (14 atoms, 4×4×4 k-mesh, bands at 49 k-points): 14 to 16 s each on 4 vCPUs (AMD EPYC).", "Together these used 6.5 vCPU-minutes."]}}